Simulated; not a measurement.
{"formula": "AgZnGaAl2", "space_group": "P2_1/m", "property": "optical response and colour of a metal", "method": {"name": "r²SCAN", "program": "dft", "known_error": "In our tests on 21 metals, its reflectance near 633 nm missed the measured one by 4 percentage points in the median, but by 19 to 28 in copper, TiN and AuAl₂, and in an earlier test by 38 in VN."}, "notes": ["The spectrum is that of independent particles, without local fields or spin–orbit coupling. The free electrons' damping isn't calculated, but taken as 0.1 eV. The transitions between bands are smeared by 0.1 eV, and their lifetimes, which would smooth peaks and dips, are left out.", "A reflectance is a flat surface's at normal incidence, and the colour is that of its mirror reflection in daylight. They and ε are means over polarisations. The film is free-standing and has that mean ε, and the sunlight is AM1.5G. The sphere is far smaller than the wavelength, and a value for a range is a mean over photon energy.", "r²SCAN puts the filled d bands of Ag too high, so any transitions from them begin too low, in a true metal by some tenths of an eV.", "The lowest plasmon is taken as the first energy at which ε₁ rises through zero with an ε₂ under 2, or under 5 if that zero is sharp. The strongest peak of energy loss can lie far higher. Over 8 eV ε₁ often grazes zero, so the plasmon can be many eV wide, and another zero could have counted. Its energy hasn't been tested against measurement."], "values": {"unscreened_plasma_energy_of_free_electrons_eV": 7.34, "least_unscreened_plasma_energy_over_polarisations_eV": 6.44, "polarisation_of_plasmon_and_onset": "in the direction in which the crystal conducts best", "lowest_plasmon_eV": 13.43, "interband_onset_eV": null, "reflectance_percent": {"450 nm": 83, "550 nm": 81, "633 nm": 82, "650 nm": 82}, "permittivity_at_633_nm": {"ε1": -32, "ε2": 25}, "interband_ε2": {"0.5 eV": 172, "0.75 eV": 120, "1 eV": 79, "1.25 eV": 55, "1.5 eV": 41, "2 eV": 24, "3 eV": 9.5, "5 eV": 2.2}, "plasmonic_quality_−ε1/ε2_at_633_nm": 1.3, "colour_CIELAB": {"L*": 92, "a*": 0, "b*": -1, "C*": 1}, "sunlight_absorbed_by_an_opaque_piece_percent": 16, "daylight_through_a_10_nm_film_percent": 12, "width_of_hyperbolic_range_eV": 0.0, "absorption_of_a_small_sphere_in_water_um2_per_um3": {"400 to 700 nm": 5.4, "700 to 1350 nm": 1.6}, "mean_interband_ε2_from_800_to_2500_nm": 87}, "structure": {"cell": {"a": 6.577, "b": 2.918, "c": 9.026, "beta": 102.95}, "sites": [["Ag", "2e", 0.1647, 0.25, 0.4494], ["Zn", "2e", 0.7616, 0.25, 0.287], ["Ga", "2e", 0.6692, 0.25, 0.9912], ["Al", "2e", 0.0782, 0.25, 0.1443], ["Al", "2e", 0.5605, 0.25, 0.6616]], "relaxed_in": "r²SCAN", "starting_structure": "a calculated one from the Alexandria database"}, "ground_state": {"method": "r²SCAN", "program": "dft", "energy_above_hull_meV_per_atom": 93, "magnetic_order": "none"}, "notes_on_the_results": {"notes": ["The free electrons' plasma energy is 7.34 eV (8.3 at 32° from a, 7.2 along b and 6.4 at 19° from c). The plasmon is given for light polarised in the direction in which the crystal conducts best. With the transitions between bands, the lowest plasmon lies at 13.43 eV, where that polarisation's ε₁ rises through zero and ε₂, with the free electrons' part, is 0.59.", "For light polarised in the direction in which the crystal conducts best, the ε₂ of the transitions between bands is already over 1 at 0.3 eV, the lowest energy that is looked at, so no onset is given. A clear window, in which it stays under 1 just above the plasmon, is looked for only where the plasmon lies under 5 eV.", "At 633 nm, by axis, ε is −41 + 20i at 39° from a, −39 + 22i along b and −17 + 34i at 26° from c. Depending on the polarisation, the reflectance runs from 71 to 88%, a contrast of 16 points by the unrounded values.", "The absorption of a small sphere of it in water has no strong, clear peak between 0.5 and 5 eV, but rises to 90 μm² per μm³ by 5 eV. The sphere's plasmon needs ε₁ near −3.5 and a small ε₂."]}, "run_times": {"this_property": ["r²SCAN single point with independent-particle optics (10 atoms, 360 k-points, 180-point k-mesh for the optics, 103 bands, k·p interpolation between the k-points): 34 s on 16 vCPUs (Intel Xeon)."]}}